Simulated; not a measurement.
{"formula": "Sb8Se3S9", "space_group": "P-1", "property": "core-level shift in X-ray photoemission", "of": {"line": "S 2p", "reference": "2H-TaS₂, in space group 194"}, "method": {"name": "r²SCAN without spin–orbit coupling, with a core electron taken out of one atom in a supercell of 80 atoms, and the valence electrons relaxed (ΔSCF). Our own script subtracts the reference crystal's result", "program": "VASP 6.6.1, with our DFT code and pydefect 0.10.1 for a charged supercell's images", "known_error": "In our tests on 31 lines of mostly covalent crystals with a gap and no oxygen or halogen, it missed the measured shifts by 0.3 eV on average, usually too high, and by about 0.9 in diamond, AlN and ZnS, while in ionic oxides most shifts were about 1 eV too high."}, "notes": ["The hole leaves the supercell charged. The screening part includes a correction of +0.14 eV for its periodic images, with the electrons' permittivity of 8.4 to 14.5 that our DFT code gives in r²SCAN.", "Counted from the valence band's top, as the known error's measurements of such crystals are too, a shift tells as much of that top as of the atom's charge. Counted from the Fermi level, as most spectra are, the line would lie higher by up to that top's real distance from the conduction band. The top is r²SCAN's, whose error differs between kinds of state, so a small shift between two crystals with unlike tops may be the functional's.", "The sites of S are numbered as the structure lists them, and a value without a site is the mean over its atoms.", "A positive shift is a higher binding energy than the reference's. The initial-state part is from the level's depth in the ground state, and the screening part is positive where the hole is screened less well than in the reference. Satellites, vibrations and surfaces are left out.", "The level's depth is from the crystal's own cell, and the screening part from two runs of the supercell with the same settings, with the hole and without. There the hole's atom is a species of its own, and the others may have softer PAW files.", "The reference was calculated at its measured structure.", "The remaining notes are on the crystal's structure and ground state.", "The gap in r²SCAN+rVV10 is typically 20 to 30% too narrow, by our tests."], "values": {"binding_energy_from_the_valence_band_top_eV": 160.75, "binding_energy_shift_eV": -0.06, "initial_state_part_eV": -0.04, "screening_part_eV": -0.01, "binding_energy_from_the_valence_band_top_by_site_eV": {"S1": 160.73, "S2": 160.76, "S3": 160.77, "S4": 160.82, "S5": 160.66, "S6": 160.77, "S7": 160.71, "S8": 160.74, "S9": 160.8}, "binding_energy_shift_by_site_eV": {"S1": -0.08, "S2": -0.05, "S3": -0.04, "S4": 0.01, "S5": -0.15, "S6": -0.04, "S7": -0.1, "S8": -0.07, "S9": -0.01}, "initial_state_part_by_site_eV": {"S1": -0.11, "S2": -0.05, "S3": -0.04, "S4": 0.04, "S5": -0.12, "S6": -0.04, "S7": -0.09, "S8": -0.05, "S9": 0.05}, "screening_part_by_site_eV": {"S1": 0.03, "S2": 0.0, "S3": 0.0, "S4": -0.03, "S5": -0.03, "S6": 0.0, "S7": -0.01, "S8": -0.02, "S9": -0.06}, "counted_from": "the valence band's top", "reference_counted_from": "the Fermi level"}, "structure": {"cell": {"a": 7.746, "b": 11.295, "c": 12.222, "alpha": 90.31, "beta": 108.35, "gamma": 90}, "sites": [["Sb", "2i", 0.0511, 0.4671, 0.3536], ["Sb", "2i", 0.113, 0.3342, 0.9701], ["Sb", "2i", 0.1396, 0.8228, 0.5312], ["Sb", "2i", 0.2049, 0.96, 0.1508], ["Sb", "2i", 0.3083, 0.0334, 0.8532], ["Sb", "2i", 0.3606, 0.168, 0.473], ["Sb", "2i", 0.3928, 0.6721, 0.0293], ["Sb", "2i", 0.4448, 0.5336, 0.6462], ["Se", "2i", 0.0186, 0.1958, 0.7832], ["Se", "2i", 0.0961, 0.8691, 0.944], ["Se", "2i", 0.2711, 0.3048, 0.2863], ["S", "2i", 0.0633, 0.0613, 0.3783], ["S", "2i", 0.1461, 0.3757, 0.5458], ["S", "2i", 0.187, 0.5591, 0.1204], ["S", "2i", 0.2284, 0.6893, 0.7044], ["S", "2i", 0.3143, 0.4431, 0.8739], ["S", "2i", 0.3492, 0.6203, 0.4515], ["S", "2i", 0.3983, 0.1231, 0.0468], ["S", "2i", 0.4345, 0.9414, 0.6212], ["S", "2i", 0.4776, 0.8063, 0.2051]], "relaxed_in": "r²SCAN+rVV10", "starting_structure": "an ordered model of a disordered alloy, made by putting other elements into a structure from the Materials Project or the Crystallography Open Database and relaxing it with the learned potential PET-OMat"}, "ground_state": {"method": "r²SCAN+rVV10", "program": "our DFT code", "energy_above_hull_meV_per_atom": 4, "magnetic_order": "none"}, "run_times": {"this_property": ["Our DFT code, r²SCAN DFPT permittivity and Born charges with their ground state (40 atoms, 24 k-points, further k-points of its own for the field's response): 9.4 min on 16 vCPUs (AMD EPYC).", "pydefect, image-charge correction: 2 s on 4 vCPUs (AMD EPYC).", "Its runs, timed or not, include those on its reference."]}}